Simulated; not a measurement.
{"material": "amorphous SnO₂ on 4H-SiC", "family": "amorphous insulators on GaN and silicon carbide", "design": {"channel": "4H-SiC", "host": "Sn", "guest": null, "share": 0.4, "nitrogen": 0}, "what": "one periodic stack of amorphous SnO₂ and 4H-SiC(0001), with two interfaces", "formula": "Sn34C120H24O80Si120", "method": "Quenched from the melt with the learned potential PET-MAD, and partly relaxed in r²SCAN with the channel's inner planes held. The barriers use this stack's line-up, HSE06 edges for the channel, and dielectric-dependent PBE0 edges for the vibrating glass. The channel is two mirrored halves, whose backs are capped with hydrogen and face each other across a gap.", "check_against_measurements": {"summary": "Barriers for holes were compared with 18 photoemission values from three groups, mostly of simple oxides on GaN. A change of insulator within one group's values was 0.63 eV off, against 1.03 eV for predicting no change, but among the metal oxides alone it was hardly better than predicting no change. Barriers for electrons failed the same check (1.6 eV off, no better than no change), and oxynitrides, the interface's own dipole and the other properties are unchecked.", "properties": {"barrier for holes": {"bar": "missed, with an error in a change of 0.63 eV, where 0.5 was allowed and predicting no change gives 1.03", "least_change_taken_as_resolved": "0.65 eV"}}, "failed": {"barrier for electrons": "an error in a change of 1.63 eV, against a bar of 0.50 and 1.60 for predicting no change"}}, "known_limit": "Against 12 measured cases on GaN and SiC, ten of this method's conduction edges were within about 0.8 eV, as often high as low. MgO's was about 3 eV too low, and that of an oxide of Al and Ti 1.5 eV too high. So a change in the barrier for electrons between insulators was no better than predicting none.", "caveats": ["By our own rule, a cell is partly crystallised if its cations' strongest Bragg peak is over half a perfect crystal's. Glassy ones have 0.15 to 0.4 of it, and some lie between.", "The hybrid's gaps of these glasses can miss those of real films by about 2 eV either way. Silica's is 9.9 eV against a measured 8.9 (Afanas'ev and Stesmans, 2000), and MgO's barriers on GaN are 2.3 eV for holes and 0.1 for electrons, against a measured 1.2 and 2.8 (Supardan and colleagues, 2019)."], "quench_ps": 13.8, "partly_crystallised": false, "strongest_bragg_peak_of_the_cations": 0.32, "barriers_ev": {"electrons": -1.547, "holes": 1.298}, "r2scan_gap_at_one_k_point_ev": 0.003, "largest_force_left_ev_angstrom": 0.248, "structure_from_learned_potential": {"lattice_angstrom": [[9.228, 5.328, 0.0], [-9.228, 5.328, 0.0], [0.0, 0.0, 45.417]], "sites_fractional": [["Si", 0.0052, 0.504, 0.6078], ["Si", 0.1668, 0.839, 0.6036], ["Si", 0.9973, 0.0016, 0.603], ["Si", 0.1596, 0.3334, 0.6019], ["Si", 0.3351, 0.6758, 0.6033], ["Si", 0.3309, 0.1717, 0.6029], ["Si", 0.4962, 0.5021, 0.6029], ["Si", 0.6654, 0.8337, 0.6033], ["Si", 0.5008, 0.0061, 0.6031], ["Si", 0.6634, 0.3337, 0.6041], ["Si", 0.8322, 0.6648, 0.6067], ["Si", 0.831, 0.1692, 0.6027], ["C", 0.1666, 0.6714, 0.5905], ["C", 0.3325, 0.0049, 0.5894], ["C", 0.1642, 0.1683, 0.5887], ["C", 0.3297, 0.5038, 0.5897], ["C", 0.501, 0.8386, 0.589], ["C", 0.4979, 0.3363, 0.5894], ["C", 0.6664, 0.666, 0.5901], ["C", 0.8317, 0.0011, 0.5893], ["C", 0.6652, 0.1695, 0.589], ["C", 0.8352, 0.5006, 0.5918], ["C", 0.9976, 0.8337, 0.5905], ["C", 0.9975, 0.3374, 0.5893], ["Si", 0.1661, 0.6671, 0.5487], ["Si", 0.3331, 0.0008, 0.548], ["Si", 0.1662, 0.1667, 0.5477], ["Si", 0.3327, 0.5009, 0.5481], ["Si", 0.5002, 0.8344, 0.5479], ["Si", 0.4998, 0.3339, 0.548], ["Si", 0.6671, 0.6662, 0.5485], ["Si", 0.833, 0.0, 0.548], ["Si", 0.6664, 0.1672, 0.548], ["Si", 0.8343, 0.5002, 0.5495], ["Si", 0.9991, 0.8328, 0.5486], ["Si", 0.9993, 0.3348, 0.5482], ["C", 0.1667, 0.5, 0.5342], ["C", 0.3333, 0.8333, 0.5342], ["C", 0.1667, 1.0, 0.5342], ["C", 0.3333, 0.3333, 0.5342], ["C", 0.5, 0.6667, 0.5342], ["C", 0.5, 0.1667, 0.5342], ["C", 0.6667, 0.5, 0.5342], ["C", 0.8333, 0.8333, 0.5342], ["C", 0.6667, 1.0, 0.5342], ["C", 0.8333, 0.3333, 0.5342], ["C", 0.0, 0.6667, 0.5342], ["C", 0.0, 0.1667, 0.5342], ["Si", 0.1667, 0.5, 0.4925], ["Si", 0.3333, 0.8333, 0.4925], ["Si", 0.1667, 1.0, 0.4925], ["Si", 0.3333, 0.3333, 0.4925], ["Si", 0.5, 0.6667, 0.4925], ["Si", 0.5, 0.1667, 0.4925], ["Si", 0.6667, 0.5, 0.4925], ["Si", 0.8333, 0.8333, 0.4925], ["Si", 0.6667, 1.0, 0.4925], ["Si", 0.8333, 0.3333, 0.4925], ["Si", 0.0, 0.6667, 0.4925], ["Si", 0.0, 0.1667, 0.4925], ["C", 0.1667, 0.6667, 0.4786], ["C", 0.3333, 0.0, 0.4786], ["C", 0.1667, 0.1667, 0.4786], ["C", 0.3333, 0.5, 0.4786], ["C", 0.5, 0.8333, 0.4786], ["C", 0.5, 0.3333, 0.4786], ["C", 0.6667, 0.6667, 0.4786], ["C", 0.8333, 0.0, 0.4786], ["C", 0.6667, 0.1667, 0.4786], ["C", 0.8333, 0.5, 0.4786], ["C", 0.0, 0.8333, 0.4786], ["C", 0.0, 0.3333, 0.4786], ["Si", 0.1667, 0.6667, 0.4371], ["Si", 0.3333, 0.0, 0.4371], ["Si", 0.1667, 0.1667, 0.4371], ["Si", 0.3333, 0.5, 0.4371], ["Si", 0.5, 0.8333, 0.4371], ["Si", 0.5, 0.3333, 0.4371], ["Si", 0.6667, 0.6667, 0.4371], ["Si", 0.8333, 0.0, 0.4371], ["Si", 0.6667, 0.1667, 0.4371], ["Si", 0.8333, 0.5, 0.4371], ["Si", 0.0, 0.8333, 0.4371], ["Si", 0.0, 0.3333, 0.4371], ["C", 1.0, 0.5, 0.4233], ["C", 0.1667, 0.8333, 0.4233], ["C", 0.0, 0.0, 0.4233], ["C", 0.1667, 0.3333, 0.4233], ["C", 0.3333, 0.6667, 0.4233], ["C", 0.3333, 0.1667, 0.4233], ["C", 0.5, 0.5, 0.4233], ["C", 0.6667, 0.8333, 0.4233], ["C", 0.5, 1.0, 0.4233], ["C", 0.6667, 0.3333, 0.4233], ["C", 0.8333, 0.6667, 0.4233], ["C", 0.8333, 0.1667, 0.4233], ["Si", 1.0, 0.5, 0.3816], ["Si", 0.1667, 0.8333, 0.3816], ["Si", 0.0, 0.0, 0.3816], ["Si", 0.1667, 0.3333, 0.3816], ["Si", 0.3333, 0.6667, 0.3816], ["Si", 0.3333, 0.1667, 0.3816], ["Si", 0.5, 0.5, 0.3816], ["Si", 0.6667, 0.8333, 0.3816], ["Si", 0.5, 1.0, 0.3816], ["Si", 0.6667, 0.3333, 0.3816], ["Si", 0.8333, 0.6667, 0.3816], ["Si", 0.8333, 0.1667, 0.3816], ["C", 0.1667, 0.6667, 0.3677], ["C", 0.3333, 0.0, 0.3677], ["C", 0.1667, 0.1667, 0.3677], ["C", 0.3333, 0.5, 0.3677], ["C", 0.5, 0.8333, 0.3677], ["C", 0.5, 0.3333, 0.3677], ["C", 0.6667, 0.6667, 0.3677], ["C", 0.8333, 0.0, 0.3677], ["C", 0.6667, 0.1667, 0.3677], ["C", 0.8333, 0.5, 0.3677], ["C", 0.0, 0.8333, 0.3677], ["C", 0.0, 0.3333, 0.3677], ["H", 0.1667, 0.6667, 0.3442], ["H", 0.3333, 0.0, 0.3442], ["H", 0.1667, 0.1667, 0.3442], ["H", 0.3333, 0.5, 0.3442], ["H", 0.5, 0.8333, 0.3442], ["H", 0.5, 0.3333, 0.3442], ["H", 0.6667, 0.6667, 0.3442], ["H", 0.8333, 0.0, 0.3442], ["H", 0.6667, 0.1667, 0.3442], ["H", 0.8333, 0.5, 0.3442], ["H", 0.0, 0.8333, 0.3442], ["H", 0.0, 0.3333, 0.3442], ["Si", 0.9953, 0.4964, 0.9985], ["Si", 0.166, 0.8345, 0.9984], ["Si", 0.0026, 0.003, 0.0032], ["Si", 0.1621, 0.3273, 0.9968], ["Si", 0.3322, 0.6643, 0.9994], ["Si", 0.3366, 0.1685, 0.9993], ["Si", 0.4997, 0.4997, 0.9995], ["Si", 0.6646, 0.8306, 0.0001], ["Si", 0.4988, 0.9964, 0.9993], ["Si", 0.6666, 0.335, 0.9987], ["Si", 0.8362, 0.6722, 0.998], ["Si", 0.8323, 0.1661, 0.0005], ["C", 0.1651, 0.6661, 0.0125], ["C", 0.3334, 0.9992, 0.0132], ["C", 0.1707, 0.1698, 0.0145], ["C", 0.3296, 0.4966, 0.0127], ["C", 0.4983, 0.8308, 0.0143], ["C", 0.5011, 0.3345, 0.0138], ["C", 0.6676, 0.6666, 0.0136], ["C", 0.8308, 0.9988, 0.0146], ["C", 0.6645, 0.1656, 0.0136], ["C", 0.8326, 0.5031, 0.0132], ["C", 0.0016, 0.8338, 0.0143], ["C", 0.9996, 0.332, 0.0135], ["Si", 0.1663, 0.6665, 0.0545], ["Si", 0.3333, 0.9998, 0.0548], ["Si", 0.1682, 0.1684, 0.0553], ["Si", 0.332, 0.4989, 0.0545], ["Si", 0.4996, 0.8328, 0.0553], ["Si", 0.5004, 0.3336, 0.055], ["Si", 0.667, 0.6665, 0.0549], ["Si", 0.8323, 0.9998, 0.0556], ["Si", 0.6661, 0.1666, 0.0549], ["Si", 0.833, 0.5008, 0.0545], ["Si", 0.0004, 0.8327, 0.0553], ["Si", 0.0004, 0.3333, 0.0548], ["C", 0.1667, 0.5, 0.0692], ["C", 0.3333, 0.8333, 0.0692], ["C", 0.1667, 1.0, 0.0692], ["C", 0.3333, 0.3333, 0.0692], ["C", 0.5, 0.6667, 0.0692], ["C", 0.5, 0.1667, 0.0692], ["C", 0.6667, 0.5, 0.0692], ["C", 0.8333, 0.8333, 0.0692], ["C", 0.6667, 1.0, 0.0692], ["C", 0.8333, 0.3333, 0.0692], ["C", 0.0, 0.6667, 0.0692], ["C", 0.0, 0.1667, 0.0692], ["Si", 0.1667, 0.5, 0.1109], ["Si", 0.3333, 0.8333, 0.1109], ["Si", 0.1667, 1.0, 0.1109], ["Si", 0.3333, 0.3333, 0.1109], ["Si", 0.5, 0.6667, 0.1109], ["Si", 0.5, 0.1667, 0.1109], ["Si", 0.6667, 0.5, 0.1109], ["Si", 0.8333, 0.8333, 0.1109], ["Si", 0.6667, 1.0, 0.1109], ["Si", 0.8333, 0.3333, 0.1109], ["Si", 0.0, 0.6667, 0.1109], ["Si", 0.0, 0.1667, 0.1109], ["C", 0.1667, 0.6667, 0.1248], ["C", 0.3333, 0.0, 0.1248], ["C", 0.1667, 0.1667, 0.1248], ["C", 0.3333, 0.5, 0.1248], ["C", 0.5, 0.8333, 0.1248], ["C", 0.5, 0.3333, 0.1248], ["C", 0.6667, 0.6667, 0.1248], ["C", 0.8333, 0.0, 0.1248], ["C", 0.6667, 0.1667, 0.1248], ["C", 0.8333, 0.5, 0.1248], ["C", 0.0, 0.8333, 0.1248], ["C", 0.0, 0.3333, 0.1248], ["Si", 0.1667, 0.6667, 0.1663], ["Si", 0.3333, 0.0, 0.1663], ["Si", 0.1667, 0.1667, 0.1663], ["Si", 0.3333, 0.5, 0.1663], ["Si", 0.5, 0.8333, 0.1663], ["Si", 0.5, 0.3333, 0.1663], ["Si", 0.6667, 0.6667, 0.1663], ["Si", 0.8333, 0.0, 0.1663], ["Si", 0.6667, 0.1667, 0.1663], ["Si", 0.8333, 0.5, 0.1663], ["Si", 0.0, 0.8333, 0.1663], ["Si", 0.0, 0.3333, 0.1663], ["C", 1.0, 0.5, 0.1801], ["C", 0.1667, 0.8333, 0.1801], ["C", 0.0, 0.0, 0.1801], ["C", 0.1667, 0.3333, 0.1801], ["C", 0.3333, 0.6667, 0.1801], ["C", 0.3333, 0.1667, 0.1801], ["C", 0.5, 0.5, 0.1801], ["C", 0.6667, 0.8333, 0.1801], ["C", 0.5, 1.0, 0.1801], ["C", 0.6667, 0.3333, 0.1801], ["C", 0.8333, 0.6667, 0.1801], ["C", 0.8333, 0.1667, 0.1801], ["Si", 1.0, 0.5, 0.2218], ["Si", 0.1667, 0.8333, 0.2218], ["Si", 0.0, 0.0, 0.2218], ["Si", 0.1667, 0.3333, 0.2218], ["Si", 0.3333, 0.6667, 0.2218], ["Si", 0.3333, 0.1667, 0.2218], ["Si", 0.5, 0.5, 0.2218], ["Si", 0.6667, 0.8333, 0.2218], ["Si", 0.5, 1.0, 0.2218], ["Si", 0.6667, 0.3333, 0.2218], ["Si", 0.8333, 0.6667, 0.2218], ["Si", 0.8333, 0.1667, 0.2218], ["C", 0.1667, 0.6667, 0.2356], ["C", 0.3333, 0.0, 0.2356], ["C", 0.1667, 0.1667, 0.2356], ["C", 0.3333, 0.5, 0.2356], ["C", 0.5, 0.8333, 0.2356], ["C", 0.5, 0.3333, 0.2356], ["C", 0.6667, 0.6667, 0.2356], ["C", 0.8333, 0.0, 0.2356], ["C", 0.6667, 0.1667, 0.2356], ["C", 0.8333, 0.5, 0.2356], ["C", 0.0, 0.8333, 0.2356], ["C", 0.0, 0.3333, 0.2356], ["H", 0.1667, 0.6667, 0.2592], ["H", 0.3333, 0.0, 0.2592], ["H", 0.1667, 0.1667, 0.2592], ["H", 0.3333, 0.5, 0.2592], ["H", 0.5, 0.8333, 0.2592], ["H", 0.5, 0.3333, 0.2592], ["H", 0.6667, 0.6667, 0.2592], ["H", 0.8333, 0.0, 0.2592], ["H", 0.6667, 0.1667, 0.2592], ["H", 0.8333, 0.5, 0.2592], ["H", 0.0, 0.8333, 0.2592], ["H", 0.0, 0.3333, 0.2592], ["Sn", 0.309, 0.8078, 0.9339], ["O", 0.8835, 0.6796, 0.8002], ["O", 0.6466, 0.3269, 0.6392], ["O", 0.2114, 0.7362, 0.696], ["Sn", 0.6733, 0.9907, 0.9359], ["O", 0.4749, 0.4994, 0.6391], ["O", 0.874, 0.4203, 0.7637], ["O", 0.7742, 0.1574, 0.7444], ["Sn", 0.3579, 0.1492, 0.9221], ["Sn", 0.5167, 0.6843, 0.6666], ["Sn", 0.0412, 0.5145, 0.8819], ["O", 0.6395, 0.4813, 0.8557], ["O", 0.5076, 0.844, 0.688], ["Sn", 0.6841, 0.6224, 0.8218], ["Sn", 0.1978, 0.735, 0.7483], ["O", 0.689, 0.7464, 0.7888], ["O", 0.8184, 0.7813, 0.8524], ["O", 0.9892, 0.3377, 0.9118], ["Sn", 0.1365, 0.9868, 0.6695], ["O", 0.8157, 0.9874, 0.6907], ["O", 0.9704, 0.3143, 0.6945], ["O", 0.4976, 0.8392, 0.8108], ["O", 0.8512, 0.4852, 0.9057], ["O", 0.1624, 0.649, 0.9118], ["Sn", 0.3536, 0.8653, 0.6667], ["O", 0.2657, 0.2576, 0.7585], ["O", 0.171, 0.6713, 0.7907], ["O", 0.5242, 0.6417, 0.8475], ["O", 0.3489, 0.9737, 0.9092], ["O", 0.4946, 0.9778, 0.9634], ["O", 0.9747, 0.3715, 0.8494], ["O", 0.2706, 0.4164, 0.8454], ["Sn", 0.0599, 0.2562, 0.8359], ["O", 0.827, 0.1702, 0.6378], ["O", 0.1476, 0.8992, 0.8384], ["O", 0.6517, 0.1943, 0.8028], ["O", 0.497, 0.0175, 0.6389], ["O", 0.9494, 0.5468, 0.705], ["O", 0.0953, 0.8483, 0.7563], ["Sn", 0.5195, 0.7581, 0.7702], ["O", 0.4399, 0.5489, 0.74], ["O", 0.3081, 0.5186, 0.6822], ["Sn", 0.8516, 0.2475, 0.7848], ["Sn", 0.5255, 0.263, 0.7856], ["O", 0.3238, 0.1817, 0.6394], ["O", 0.8263, 0.1631, 0.9644], ["O", 0.2032, 0.6619, 0.85], ["Sn", 0.625, 0.0339, 0.8368], ["O", 0.1436, 0.0772, 0.919], ["O", 0.3315, 0.4811, 0.9075], ["O", 0.5002, 0.8123, 0.9174], ["Sn", 0.3017, 0.3414, 0.6651], ["O", 0.9394, 0.6009, 0.8564], ["O", 0.9621, 0.9954, 0.7656], ["Sn", 0.4839, 0.6261, 0.9342], ["O", 0.5835, 0.3117, 0.7434], ["O", 0.179, 0.8556, 0.6401], ["O", 0.838, 0.1162, 0.8178], ["Sn", 0.7962, 0.3459, 0.7234], ["O", 0.0004, 0.0088, 0.6391], ["Sn", 0.6684, 0.9893, 0.7158], ["Sn", 0.4462, 0.4596, 0.8749], ["O", 0.6351, 0.6284, 0.6899], ["O", 0.3618, 0.5745, 0.7898], ["O", 0.683, 0.1569, 0.9155], ["O", 0.4144, 0.8423, 0.7474], ["O", 0.6679, 0.3344, 0.9634], ["O", 0.6479, 0.1569, 0.6976], ["O", 0.1346, 0.1655, 0.6848], ["Sn", 0.7959, 0.6173, 0.8844], ["O", 0.1628, 0.5319, 0.7351], ["O", 0.0293, 0.1348, 0.8741], ["O", 0.6612, 0.8244, 0.6384], ["O", 0.5539, 0.4495, 0.7965], ["O", 0.3503, 0.1764, 0.9642], ["O", 0.4303, 0.275, 0.8888], ["Sn", 0.2369, 0.4255, 0.7604], ["O", 0.1652, 0.8399, 0.9621], ["O", 0.9938, 0.8393, 0.6945], ["O", 0.9711, 0.8086, 0.8982], ["O", 0.032, 0.5159, 0.643], ["Sn", 0.5333, 0.2237, 0.6742], ["O", 0.8609, 0.9948, 0.9222], ["Sn", 0.0652, 0.7031, 0.8222], ["O", 0.6919, 0.4188, 0.6941], ["Sn", 0.8224, 0.3396, 0.9366], ["O", 0.3516, 0.7004, 0.6395], ["O", 0.6229, 0.6073, 0.9055], ["O", 0.1522, 0.3134, 0.9613], ["Sn", 0.9701, 0.8776, 0.9378], ["O", 0.8492, 0.6984, 0.9623], ["Sn", 0.9474, 0.1521, 0.6682], ["Sn", 0.16, 0.0677, 0.7801], ["O", 0.8377, 0.664, 0.642], ["O", 0.5014, 0.5029, 0.9642], ["Sn", 0.019, 0.9534, 0.8583], ["O", 0.6764, 0.8458, 0.7409], ["O", 0.7778, 0.6259, 0.7337], ["O", 0.3398, 0.0337, 0.6846], ["O", 0.9813, 0.4834, 0.9635], ["Sn", 0.1113, 0.5229, 0.6871], ["Sn", 0.8663, 0.7845, 0.7627], ["Sn", 0.838, 0.6412, 0.6864], ["O", 0.3455, 0.079, 0.7892], ["Sn", 0.0483, 0.1986, 0.9236], ["O", 0.1429, 0.3201, 0.6379], ["Sn", 0.5631, 0.4751, 0.7248], ["Sn", 0.3502, 0.6368, 0.8303], ["O", 0.0105, 0.0187, 0.9683], ["O", 0.0998, 0.1007, 0.8213], ["O", 0.4274, 0.3201, 0.6937], ["O", 0.3372, 0.6665, 0.9631], ["O", 0.0701, 0.3272, 0.7905], ["O", 0.6566, 0.825, 0.964]]}, "structure_after_r2scan": {"lattice_angstrom": [[9.228, 5.328, 0.0], [-9.228, 5.328, 0.0], [0.0, 0.0, 45.417]], "sites_fractional": [["Si", 0.0057, 0.5018, 0.6063], ["Si", 0.1699, 0.8372, 0.6029], ["Si", 0.0005, 0.9997, 0.6026], ["Si", 0.1628, 0.3322, 0.6019], ["Si", 0.3384, 0.6728, 0.6025], ["Si", 0.3337, 0.1692, 0.6021], ["Si", 0.4998, 0.5003, 0.6022], ["Si", 0.6687, 0.8327, 0.6031], ["Si", 0.5045, 0.0056, 0.6025], ["Si", 0.667, 0.3331, 0.6033], ["Si", 0.836, 0.6646, 0.6065], ["Si", 0.8333, 0.1665, 0.6027], ["C", 0.1691, 0.6693, 0.5903], ["C", 0.3356, 0.0032, 0.5892], ["C", 0.1667, 0.1672, 0.5888], ["C", 0.3324, 0.5014, 0.5896], ["C", 0.5038, 0.8376, 0.589], ["C", 0.5004, 0.3346, 0.5892], ["C", 0.6692, 0.6652, 0.5901], ["C", 0.8346, 0.9996, 0.5893], ["C", 0.6687, 0.1689, 0.5889], ["C", 0.8371, 0.5003, 0.5913], ["C", 0.0005, 0.8325, 0.5904], ["C", 0.9997, 0.3351, 0.5895], ["Si", 0.1666, 0.6668, 0.5484], ["Si", 0.3337, 0.0005, 0.5477], ["Si", 0.1665, 0.1666, 0.5476], ["Si", 0.3329, 0.5003, 0.5479], ["Si", 0.5008, 0.8344, 0.5478], ["Si", 0.5002, 0.3336, 0.5477], ["Si", 0.6677, 0.6661, 0.5484], ["Si", 0.8335, 0.9997, 0.5479], ["Si", 0.6671, 0.167, 0.5478], ["Si", 0.8344, 0.5002, 0.549], ["Si", 0.9995, 0.8326, 0.5484], ["Si", 0.9996, 0.3341, 0.5481], ["C", 0.1667, 0.5, 0.5342], ["C", 0.3333, 0.8333, 0.5342], ["C", 0.1667, 1.0, 0.5342], ["C", 0.3333, 0.3333, 0.5342], ["C", 0.5, 0.6667, 0.5342], ["C", 0.5, 0.1667, 0.5342], ["C", 0.6667, 0.5, 0.5342], ["C", 0.8333, 0.8333, 0.5342], ["C", 0.6667, 1.0, 0.5342], ["C", 0.8333, 0.3333, 0.5342], ["C", 0.0, 0.6667, 0.5342], ["C", 0.0, 0.1667, 0.5342], ["Si", 0.1667, 0.5, 0.4925], ["Si", 0.3333, 0.8333, 0.4925], ["Si", 0.1667, 1.0, 0.4925], ["Si", 0.3333, 0.3333, 0.4925], ["Si", 0.5, 0.6667, 0.4925], ["Si", 0.5, 0.1667, 0.4925], ["Si", 0.6667, 0.5, 0.4925], ["Si", 0.8333, 0.8333, 0.4925], ["Si", 0.6667, 1.0, 0.4925], ["Si", 0.8333, 0.3333, 0.4925], ["Si", 0.0, 0.6667, 0.4925], ["Si", 0.0, 0.1667, 0.4925], ["C", 0.1667, 0.6667, 0.4786], ["C", 0.3333, 0.0, 0.4786], ["C", 0.1667, 0.1667, 0.4786], ["C", 0.3333, 0.5, 0.4786], ["C", 0.5, 0.8333, 0.4786], ["C", 0.5, 0.3333, 0.4786], ["C", 0.6667, 0.6667, 0.4786], ["C", 0.8333, 0.0, 0.4786], ["C", 0.6667, 0.1667, 0.4786], ["C", 0.8333, 0.5, 0.4786], ["C", 0.0, 0.8333, 0.4786], ["C", 0.0, 0.3333, 0.4786], ["Si", 0.1667, 0.6667, 0.4371], ["Si", 0.3333, 0.0, 0.4371], ["Si", 0.1667, 0.1667, 0.4371], ["Si", 0.3333, 0.5, 0.4371], ["Si", 0.5, 0.8333, 0.4371], ["Si", 0.5, 0.3333, 0.4371], ["Si", 0.6667, 0.6667, 0.4371], ["Si", 0.8333, 0.0, 0.4371], ["Si", 0.6667, 0.1667, 0.4371], ["Si", 0.8333, 0.5, 0.4371], ["Si", 0.0, 0.8333, 0.4371], ["Si", 0.0, 0.3333, 0.4371], ["C", 1.0, 0.5, 0.4233], ["C", 0.1667, 0.8333, 0.4233], ["C", 0.0, 0.0, 0.4233], ["C", 0.1667, 0.3333, 0.4233], ["C", 0.3333, 0.6667, 0.4233], ["C", 0.3333, 0.1667, 0.4233], ["C", 0.5, 0.5, 0.4233], ["C", 0.6667, 0.8333, 0.4233], ["C", 0.5, 1.0, 0.4233], ["C", 0.6667, 0.3333, 0.4233], ["C", 0.8333, 0.6667, 0.4233], ["C", 0.8333, 0.1667, 0.4233], ["Si", 1.0, 0.5, 0.3816], ["Si", 0.1667, 0.8333, 0.3816], ["Si", 0.0, 0.0, 0.3816], ["Si", 0.1667, 0.3333, 0.3816], ["Si", 0.3333, 0.6667, 0.3816], ["Si", 0.3333, 0.1667, 0.3816], ["Si", 0.5, 0.5, 0.3816], ["Si", 0.6667, 0.8333, 0.3816], ["Si", 0.5, 1.0, 0.3816], ["Si", 0.6667, 0.3333, 0.3816], ["Si", 0.8333, 0.6667, 0.3816], ["Si", 0.8333, 0.1667, 0.3816], ["C", 0.1667, 0.6667, 0.3677], ["C", 0.3333, 0.0, 0.3677], ["C", 0.1667, 0.1667, 0.3677], ["C", 0.3333, 0.5, 0.3677], ["C", 0.5, 0.8333, 0.3677], ["C", 0.5, 0.3333, 0.3677], ["C", 0.6667, 0.6667, 0.3677], ["C", 0.8333, 0.0, 0.3677], ["C", 0.6667, 0.1667, 0.3677], ["C", 0.8333, 0.5, 0.3677], ["C", 0.0, 0.8333, 0.3677], ["C", 0.0, 0.3333, 0.3677], ["H", 0.1667, 0.6667, 0.3442], ["H", 0.3333, 0.0, 0.3442], ["H", 0.1667, 0.1667, 0.3442], ["H", 0.3333, 0.5, 0.3442], ["H", 0.5, 0.8333, 0.3442], ["H", 0.5, 0.3333, 0.3442], ["H", 0.6667, 0.6667, 0.3442], ["H", 0.8333, 0.0, 0.3442], ["H", 0.6667, 0.1667, 0.3442], ["H", 0.8333, 0.5, 0.3442], ["H", 0.0, 0.8333, 0.3442], ["H", 0.0, 0.3333, 0.3442], ["Si", 0.9952, 0.4956, 0.9991], ["Si", 0.166, 0.8339, 0.0001], ["Si", 0.9984, 0.9999, 0.002], ["Si", 0.1607, 0.3254, 0.9968], ["Si", 0.3314, 0.6633, 0.9996], ["Si", 0.3358, 0.1673, 0.9998], ["Si", 0.4987, 0.498, 0.9995], ["Si", 0.6633, 0.8293, 1.0], ["Si", 0.4975, 0.9952, 0.9996], ["Si", 0.6649, 0.3339, 0.9994], ["Si", 0.8364, 0.6695, 0.9981], ["Si", 0.8304, 0.1652, 0.0007], ["C", 0.1639, 0.6644, 0.0128], ["C", 0.3325, 0.9979, 0.0138], ["C", 0.1668, 0.1653, 0.014], ["C", 0.3277, 0.4945, 0.0127], ["C", 0.497, 0.829, 0.0144], ["C", 0.4988, 0.3328, 0.0142], ["C", 0.6666, 0.6645, 0.0134], ["C", 0.8289, 0.9973, 0.0143], ["C", 0.6624, 0.164, 0.0138], ["C", 0.8308, 0.5004, 0.0137], ["C", 0.0, 0.8324, 0.0144], ["C", 0.9979, 0.3299, 0.0138], ["Si", 0.1664, 0.6665, 0.0548], ["Si", 0.3336, 0.0001, 0.0552], ["Si", 0.1676, 0.1677, 0.0552], ["Si", 0.3321, 0.4988, 0.0545], ["Si", 0.4999, 0.833, 0.0554], ["Si", 0.5004, 0.3338, 0.0552], ["Si", 0.6674, 0.6666, 0.0549], ["Si", 0.8323, 0.9998, 0.0555], ["Si", 0.666, 0.1665, 0.0551], ["Si", 0.8333, 0.5008, 0.0549], ["Si", 0.0003, 0.8331, 0.0555], ["Si", 0.0005, 0.3333, 0.055], ["C", 0.1667, 0.5, 0.0692], ["C", 0.3333, 0.8333, 0.0692], ["C", 0.1667, 1.0, 0.0692], ["C", 0.3333, 0.3333, 0.0692], ["C", 0.5, 0.6667, 0.0692], ["C", 0.5, 0.1667, 0.0692], ["C", 0.6667, 0.5, 0.0692], ["C", 0.8333, 0.8333, 0.0692], ["C", 0.6667, 1.0, 0.0692], ["C", 0.8333, 0.3333, 0.0692], ["C", 0.0, 0.6667, 0.0692], ["C", 0.0, 0.1667, 0.0692], ["Si", 0.1667, 0.5, 0.1109], ["Si", 0.3333, 0.8333, 0.1109], ["Si", 0.1667, 1.0, 0.1109], ["Si", 0.3333, 0.3333, 0.1109], ["Si", 0.5, 0.6667, 0.1109], ["Si", 0.5, 0.1667, 0.1109], ["Si", 0.6667, 0.5, 0.1109], ["Si", 0.8333, 0.8333, 0.1109], ["Si", 0.6667, 1.0, 0.1109], ["Si", 0.8333, 0.3333, 0.1109], ["Si", 0.0, 0.6667, 0.1109], ["Si", 0.0, 0.1667, 0.1109], ["C", 0.1667, 0.6667, 0.1248], ["C", 0.3333, 0.0, 0.1248], ["C", 0.1667, 0.1667, 0.1248], ["C", 0.3333, 0.5, 0.1248], ["C", 0.5, 0.8333, 0.1248], ["C", 0.5, 0.3333, 0.1248], ["C", 0.6667, 0.6667, 0.1248], ["C", 0.8333, 0.0, 0.1248], ["C", 0.6667, 0.1667, 0.1248], ["C", 0.8333, 0.5, 0.1248], ["C", 0.0, 0.8333, 0.1248], ["C", 0.0, 0.3333, 0.1248], ["Si", 0.1667, 0.6667, 0.1663], ["Si", 0.3333, 0.0, 0.1663], ["Si", 0.1667, 0.1667, 0.1663], ["Si", 0.3333, 0.5, 0.1663], ["Si", 0.5, 0.8333, 0.1663], ["Si", 0.5, 0.3333, 0.1663], ["Si", 0.6667, 0.6667, 0.1663], ["Si", 0.8333, 0.0, 0.1663], ["Si", 0.6667, 0.1667, 0.1663], ["Si", 0.8333, 0.5, 0.1663], ["Si", 0.0, 0.8333, 0.1663], ["Si", 0.0, 0.3333, 0.1663], ["C", 1.0, 0.5, 0.1801], ["C", 0.1667, 0.8333, 0.1801], ["C", 0.0, 0.0, 0.1801], ["C", 0.1667, 0.3333, 0.1801], ["C", 0.3333, 0.6667, 0.1801], ["C", 0.3333, 0.1667, 0.1801], ["C", 0.5, 0.5, 0.1801], ["C", 0.6667, 0.8333, 0.1801], ["C", 0.5, 1.0, 0.1801], ["C", 0.6667, 0.3333, 0.1801], ["C", 0.8333, 0.6667, 0.1801], ["C", 0.8333, 0.1667, 0.1801], ["Si", 1.0, 0.5, 0.2218], ["Si", 0.1667, 0.8333, 0.2218], ["Si", 0.0, 0.0, 0.2218], ["Si", 0.1667, 0.3333, 0.2218], ["Si", 0.3333, 0.6667, 0.2218], ["Si", 0.3333, 0.1667, 0.2218], ["Si", 0.5, 0.5, 0.2218], ["Si", 0.6667, 0.8333, 0.2218], ["Si", 0.5, 1.0, 0.2218], ["Si", 0.6667, 0.3333, 0.2218], ["Si", 0.8333, 0.6667, 0.2218], ["Si", 0.8333, 0.1667, 0.2218], ["C", 0.1667, 0.6667, 0.2356], ["C", 0.3333, 0.0, 0.2356], ["C", 0.1667, 0.1667, 0.2356], ["C", 0.3333, 0.5, 0.2356], ["C", 0.5, 0.8333, 0.2356], ["C", 0.5, 0.3333, 0.2356], ["C", 0.6667, 0.6667, 0.2356], ["C", 0.8333, 0.0, 0.2356], ["C", 0.6667, 0.1667, 0.2356], ["C", 0.8333, 0.5, 0.2356], ["C", 0.0, 0.8333, 0.2356], ["C", 0.0, 0.3333, 0.2356], ["H", 0.1667, 0.6667, 0.2592], ["H", 0.3333, 0.0, 0.2592], ["H", 0.1667, 0.1667, 0.2592], ["H", 0.3333, 0.5, 0.2592], ["H", 0.5, 0.8333, 0.2592], ["H", 0.5, 0.3333, 0.2592], ["H", 0.6667, 0.6667, 0.2592], ["H", 0.8333, 0.0, 0.2592], ["H", 0.6667, 0.1667, 0.2592], ["H", 0.8333, 0.5, 0.2592], ["H", 0.0, 0.8333, 0.2592], ["H", 0.0, 0.3333, 0.2592], ["Sn", 0.3141, 0.8059, 0.9338], ["O", 0.8533, 0.6176, 0.8043], ["O", 0.655, 0.3282, 0.6386], ["O", 0.2203, 0.7164, 0.6909], ["Sn", 0.6677, 0.995, 0.9355], ["O", 0.4832, 0.4958, 0.6388], ["O", 0.9083, 0.4267, 0.7635], ["O", 0.8108, 0.165, 0.742], ["Sn", 0.3633, 0.1508, 0.9229], ["Sn", 0.5253, 0.6785, 0.6657], ["Sn", 0.0443, 0.5123, 0.8852], ["O", 0.6307, 0.4744, 0.8589], ["O", 0.5203, 0.8412, 0.6879], ["Sn", 0.6625, 0.5973, 0.8227], ["Sn", 0.1278, 0.6097, 0.7544], ["O", 0.68, 0.7091, 0.7858], ["O", 0.8087, 0.7682, 0.852], ["O", 0.9875, 0.3342, 0.9134], ["Sn", 0.1523, 0.9861, 0.6685], ["O", 0.8369, 0.9837, 0.6914], ["O", 0.971, 0.3098, 0.6901], ["O", 0.4823, 0.8159, 0.8068], ["O", 0.8463, 0.4831, 0.9078], ["O", 0.1384, 0.6624, 0.9152], ["Sn", 0.3632, 0.858, 0.6655], ["O", 0.2904, 0.2091, 0.7684], ["O", 0.1513, 0.5901, 0.7999], ["O", 0.5122, 0.6344, 0.8465], ["O", 0.3373, 0.9685, 0.9098], ["O", 0.4901, 0.975, 0.9637], ["O", 0.9801, 0.3746, 0.8503], ["O", 0.2615, 0.408, 0.8486], ["Sn", 0.0564, 0.2469, 0.8398], ["O", 0.829, 0.1608, 0.6381], ["O", 0.1116, 0.8711, 0.8308], ["O", 0.6581, 0.1825, 0.7948], ["O", 0.5054, 0.0184, 0.6389], ["O", 0.987, 0.5473, 0.7111], ["O", 0.0788, 0.7611, 0.7682], ["Sn", 0.4997, 0.7137, 0.767], ["O", 0.449, 0.5113, 0.7421], ["O", 0.3214, 0.5107, 0.6825], ["Sn", 0.8701, 0.2398, 0.7833], ["Sn", 0.5069, 0.2412, 0.7823], ["O", 0.3287, 0.175, 0.6391], ["O", 0.8213, 0.1628, 0.9646], ["O", 0.2106, 0.6654, 0.8548], ["Sn", 0.6059, 0.0162, 0.8247], ["O", 0.1442, 0.07, 0.9208], ["O", 0.3356, 0.5043, 0.9086], ["O", 0.499, 0.8154, 0.9168], ["Sn", 0.3155, 0.3361, 0.6645], ["O", 0.9424, 0.599, 0.8607], ["O", 0.9857, 0.9538, 0.7737], ["Sn", 0.4935, 0.6358, 0.9359], ["O", 0.6065, 0.3127, 0.7435], ["O", 0.1865, 0.8538, 0.6395], ["O", 0.8288, 0.1024, 0.8182], ["Sn", 0.8217, 0.3426, 0.7215], ["O", 0.0081, 0.0059, 0.6391], ["Sn", 0.6868, 0.9902, 0.7138], ["Sn", 0.4425, 0.4665, 0.877], ["O", 0.6494, 0.6298, 0.6899], ["O", 0.3667, 0.5377, 0.7922], ["O", 0.6659, 0.1614, 0.917], ["O", 0.3421, 0.7387, 0.7495], ["O", 0.6646, 0.3348, 0.9641], ["O", 0.6587, 0.1536, 0.6979], ["O", 0.1488, 0.1632, 0.6849], ["Sn", 0.7906, 0.6116, 0.886], ["O", 0.1503, 0.4408, 0.7385], ["O", 0.0163, 0.1219, 0.8767], ["O", 0.6671, 0.8243, 0.6385], ["O", 0.5328, 0.4083, 0.8028], ["O", 0.3477, 0.171, 0.9648], ["O", 0.41, 0.2753, 0.89], ["Sn", 0.2536, 0.3737, 0.7645], ["O", 0.1682, 0.8411, 0.9631], ["O", 0.0168, 0.8374, 0.6947], ["O", 0.9634, 0.8101, 0.8985], ["O", 0.0265, 0.5102, 0.6419], ["Sn", 0.5448, 0.2094, 0.6716], ["O", 0.8421, 0.997, 0.9205], ["Sn", 0.0478, 0.6638, 0.8236], ["O", 0.7248, 0.4229, 0.6928], ["Sn", 0.8189, 0.3384, 0.9378], ["O", 0.3578, 0.6921, 0.6389], ["O", 0.6229, 0.6097, 0.9068], ["O", 0.1436, 0.3021, 0.9616], ["Sn", 0.0104, 0.8635, 0.9401], ["O", 0.8554, 0.691, 0.9624], ["Sn", 0.96, 0.1447, 0.6662], ["Sn", 0.1703, 0.0145, 0.7937], ["O", 0.8456, 0.6652, 0.6421], ["O", 0.4972, 0.4981, 0.9642], ["Sn", 0.0032, 0.9385, 0.8599], ["O", 0.6628, 0.8661, 0.7461], ["O", 0.7942, 0.6251, 0.7327], ["O", 0.3525, 0.0267, 0.6845], ["O", 0.9797, 0.4812, 0.9643], ["Sn", 0.1216, 0.5126, 0.6813], ["Sn", 0.8765, 0.7435, 0.7683], ["Sn", 0.8576, 0.645, 0.6862], ["O", 0.3688, 0.0457, 0.7975], ["Sn", 0.031, 0.1784, 0.9254], ["O", 0.1507, 0.3196, 0.6385], ["Sn", 0.5862, 0.4687, 0.7218], ["Sn", 0.3258, 0.6125, 0.8291], ["O", 0.9908, 0.9982, 0.9667], ["O", 0.1124, 0.0983, 0.828], ["O", 0.45, 0.3147, 0.6916], ["O", 0.3358, 0.6655, 0.9633], ["O", 0.075, 0.2896, 0.7932], ["O", 0.6492, 0.8216, 0.9638]]}, "definitions": "The barrier for holes is the channel's valence edge less the insulator's, and that for electrons is the insulator's conduction edge less the channel's. By our own rule, the glass's valence edge passes over one filled level for every 20 anions, which in oxides usually puts it 0.2 to 0.7 eV under the highest, and with nitrogen can put it further. Its conduction edge passes over up to as many empty levels that are spread over fewer than ten atoms.", "run_times": ["r²SCAN and HSE06 on the channel's crystal (8 atoms): 8 s on 16 vCPUs (Intel Xeon).", "melt, quench and vibrations of the glass with PET-MAD, 6 runs (111 atoms): 838 to 2,584 s each on 4 vCPUs (AMD EPYC, Intel Xeon).", "r²SCAN relaxation of the glass in the DFT code, 6 runs (111 atoms): 96 to 337 s each on 16 vCPUs (AMD EPYC).", "levels of the glass in the DFT code, once with HSE06 and twice with dielectric-dependent PBE0, 6 runs (111 atoms): 281 to 1,157 s each on 16 vCPUs (AMD EPYC, Intel Xeon).", "melt and quench of the insulator on the channel with PET-MAD, 10 runs (282 atoms): 877 to 2,039 s each on 16 vCPUs (AMD EPYC, Intel Xeon).", "r²SCAN relaxation of the stack in the DFT code, 10 runs (378 atoms): 220 to 1,164 s each on 16 vCPUs (AMD EPYC, Intel Xeon)."]}